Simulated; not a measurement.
{"material": "Al₀.₈₁₂₅Ga₀.₁₈₇₅N/AlN on AlN(10−10)", "family": "junctions of wurtzite nitrides and oxides", "design": {"substrate": "AlN", "face": "10-10", "first": "Al0.8125Ga0.1875N", "second": "AlN"}, "junction": "Al₀.₈₁₂₅Ga₀.₁₈₇₅N/AlN on AlN(10−10)", "substrate": "AlN", "face": "10-10", "method": "VASP. Each layer is strained to the substrate's lattice and relaxed in r²SCAN+rVV10. Its band edges are HSE06's, plus the shift that spin–orbit coupling gives the valence edge in r²SCAN. A superlattice of the two, relaxed in r²SCAN, lines them up. An alloy's conduction edge is the centre of its lowest unfolded valley.", "check_against_measurements": {"summary": "Against ten measured wurtzite junctions, all with GaN or ZnO as one side, changes in the barrier for holes were worse than predicting none. That comes from ScAlN on GaN, which missed a second-hand value (Jin et al., 2020, as quoted by Lonergan et al., 2026) by 0.79 eV. Our DFT code gives the same barrier within 0.01, and the cause is unchecked. Scandium was left out of these rules after that was seen. The other nine missed by 0.07 on average, where their measured barriers average only 0.11 and none is over 0.25, so they miss the bar too. Of four barriers for electrons, two came out at about half the measured value, and one at over twice it. Larger barriers are unchecked, and the gaps weren't scored.", "properties": {"barrier for electrons": {"bar": "missed, with only four measured junctions against the six needed, which were 0.18 eV off on barriers that average 0.33", "least_change_taken_as_resolved": "0.35 eV"}, "barrier for holes": {"bar": "missed, with an error in a change of 0.25 eV, or 0.09 without one junction with scandium, where predicting no change has 0.17 and the bar is half of that", "least_change_taken_as_resolved": "0.35 eV"}}, "failed": {"barrier for holes, counting one junction with scandium, which was then left out of the family": "an error in a change of 0.25 eV, against a bar of 0.09 and 0.17 for predicting no change"}}, "limits": "The atoms are at rest and the interfaces abrupt. Each layer is taken as coherent and uniform, whether or not it could be grown so. This method's gaps are mostly too small, by up to about 0.3 eV in cubic III–V compounds, 0.5 in cubic II–VI ones and 0.9 in ZnO, so it can close a narrow gap that is really open. An alloy's small cell can split its top valence bands without any strain, which lifts its valence edge. The small cell also mixes the valleys, so the conduction edge can lie 0.3 eV above the cell's lowest level, and is then uncertain by about 0.1.", "definition": "A barrier is the step in energy that a carrier meets in passing from the first layer into the second, as the mean of the superlattice's two interfaces. For electrons it is the second layer's conduction edge less the first's, and for holes the first layer's valence edge less the second's.", "barriers_eV": {"HSE06": {"electrons": 0.324, "holes": 0.173}, "HSE06 with spin–orbit coupling": {"electrons": 0.324, "holes": 0.174}}, "alignment_as_calculated": "of type I, with both carriers in the first layer, though its smaller barrier is near enough to zero for the method's error to change the type", "first_layer": {"material": "Al0.8125Ga0.1875N", "cell": "one special quasirandom structure of 32 atoms", "unstrained_a_by_Vegards_law_A": 3.117, "mean_strain_in_plane_percent": -0.64, "strain_along_growth_axis_percent": 0.38, "mean_tensile_stress_in_plane_GPa": -2.9, "mean_bond_lengths_A": {"Al–N": 1.884, "Ga–N": 1.935}, "band_gap_eV": {"HSE06": 5.139, "HSE06 with spin–orbit coupling": 5.137}, "HSE06_valleys_above_conduction_edge_eV": {"Γ": [0.0], "U": [0.98, 1.0, 0.97], "K": [1.21], "M": [1.74, 1.84, 1.71]}, "r2SCAN_splitting_of_top_two_valence_bands_by_strain_and_the_cells_low_symmetry_eV": 0.123, "structure_before_relaxing": {"cell_A": [[9.94, 0.0, 0.0], [0.0, 6.204, 0.0], [0.0, -3.102, 5.42]], "symbols": ["Al", "N", "Al", "N", "Al", "N", "Al", "N", "Ga", "N", "Al", "N", "Ga", "N", "Al", "N", "Al", "N", "Al", "N", "Al", "N", "Ga", "N", "Al", "N", "Al", "N", "Al", "N", "Al", "N"], "positions_A": [[1.242, -0.0, 1.807], [3.106, -0.0, 1.807], [3.728, 1.551, 0.903], [0.621, 1.551, 0.903], [1.242, -1.551, 4.516], [3.106, -1.551, 4.516], [3.728, -0.0, 3.613], [0.621, -0.0, 3.613], [1.242, 3.102, 1.807], [3.106, 3.102, 1.807], [3.728, 4.653, 0.903], [0.621, 4.653, 0.903], [1.242, 1.551, 4.516], [3.106, 1.551, 4.516], [3.728, 3.102, 3.613], [0.621, 3.102, 3.613], [6.212, -0.0, 1.807], [8.076, -0.0, 1.807], [8.698, 1.551, 0.903], [5.591, 1.551, 0.903], [6.212, -1.551, 4.516], [8.076, -1.551, 4.516], [8.698, -0.0, 3.613], [5.591, -0.0, 3.613], [6.212, 3.102, 1.807], [8.076, 3.102, 1.807], [8.698, 4.653, 0.903], [5.591, 4.653, 0.903], [6.212, 1.551, 4.516], [8.076, 1.551, 4.516], [8.698, 3.102, 3.613], [5.591, 3.102, 3.613]]}, "structure_after_relaxing": {"cell_A": [[9.94, 0.0, 0.0], [0.0, 6.204, 0.0], [0.0, -3.102, 5.419]], "symbols": ["Al", "N", "Al", "N", "Al", "N", "Al", "N", "Ga", "N", "Al", "N", "Ga", "N", "Al", "N", "Al", "N", "Al", "N", "Al", "N", "Ga", "N", "Al", "N", "Al", "N", "Al", "N", "Al", "N"], "positions_A": [[1.237, 0.002, 1.801], [3.131, -0.001, 1.806], [3.721, 1.547, 0.899], [0.623, 1.517, 0.879], [1.237, -1.555, 4.522], [3.131, -1.555, 4.521], [3.717, -0.006, 3.607], [0.681, -0.032, 3.589], [1.228, 3.103, 1.811], [3.179, 3.103, 1.812], [3.734, 4.657, 0.906], [0.598, 4.688, 0.92], [1.243, 1.558, 4.524], [3.191, 1.554, 4.522], [3.734, 3.107, 3.613], [0.598, 3.137, 3.63], [6.184, 0.002, 1.806], [8.063, 0.003, 1.772], [8.668, 1.549, 0.9], [5.606, 1.551, 0.898], [6.184, -1.551, 4.519], [8.063, -1.582, 4.542], [8.674, -0.003, 3.608], [5.608, -0.003, 3.606], [6.192, 3.1, 1.806], [8.088, 3.098, 1.809], [8.654, 4.654, 0.903], [5.617, 4.652, 0.902], [6.18, 1.551, 4.517], [8.066, 1.581, 4.538], [8.654, 3.103, 3.613], [5.617, 3.105, 3.606]]}}, "second_layer": {"material": "AlN", "cell": "four atoms", "unstrained_a_by_Vegards_law_A": 3.102, "mean_strain_in_plane_percent": 0.0, "strain_along_growth_axis_percent": 0.01, "mean_tensile_stress_in_plane_GPa": 0.0, "mean_bond_lengths_A": {"Al–N": 1.888}, "band_gap_eV": {"HSE06": 5.636, "HSE06 with spin–orbit coupling": 5.635}, "HSE06_valleys_above_conduction_edge_eV": {"Γ": [0.0], "U": [0.67, 0.67, 0.67], "K": [0.71], "M": [1.55, 1.55, 1.55]}, "r2SCAN_splitting_of_top_two_valence_bands_eV": 0.223, "structure_before_relaxing": {"cell_A": [[4.97, 0.0, 0.0], [0.0, 3.102, 0.0], [0.0, -1.551, 2.686]], "symbols": ["Al", "N", "Al", "N"], "positions_A": [[1.242, -0.0, 1.791], [3.106, -0.0, 1.791], [3.728, 1.551, 0.895], [0.621, 1.551, 0.895]]}, "structure_after_relaxing": {"cell_A": [[4.97, 0.0, 0.0], [0.0, 3.102, 0.0], [0.0, -1.551, 2.687]], "symbols": ["Al", "N", "Al", "N"], "positions_A": [[1.226, 0.0, 1.791], [3.123, -0.0, 1.791], [3.711, 1.551, 0.895], [0.638, 1.551, 0.896]]}}, "superlattice_before_relaxing": {"cell_A": [[9.94, 0.0, 0.0], [0.0, 6.204, 0.0], [0.0, 0.0, 21.585]], "symbols": ["Al", "N", "Al", "N", "Al", "N", "Al", "N", "Ga", "N", "Al", "N", "Ga", "N", "Al", "N", "Al", "N", "Al", "N", "Al", "N", "Ga", "N", "Al", "N", "Al", "N", "Al", "N", "Al", "N", "Al", "N", "Al", "N", "Al", "N", "Al", "N", "Ga", "N", "Al", "N", "Ga", "N", "Al", "N", "Al", "N", "Al", "N", "Al", "N", "Ga", "N", "Al", "N", "Al", "N", "Al", "N", "Al", "N", "Al", "N", "Al", "N", "Al", "N", "Al", "N", "Al", "N", "Al", "N", "Al", "N", "Al", "N", "Al", "N", "Al", "N", "Al", "N", "Al", "N", "Al", "N", "Al", "N", "Al", "N", "Al", "N", "Al", "N", "Al", "N", "Al", "N", "Al", "N", "Al", "N", "Al", "N", "Al", "N", "Al", "N", "Al", "N", "Al", "N", "Al", "N", "Al", "N", "Al", "N", "Al", "N", "Al", "N", "Al", "N"], "positions_A": [[1.237, 0.002, 1.801], [3.131, 6.203, 1.806], [3.721, 1.547, 0.899], [0.623, 1.517, 0.879], [1.237, 4.649, 4.522], [3.131, 4.649, 4.521], [3.717, 6.198, 3.607], [0.681, 6.172, 3.589], [1.228, 3.103, 1.811], [3.179, 3.103, 1.812], [3.734, 4.657, 0.906], [0.598, 4.688, 0.92], [1.243, 1.558, 4.524], [3.191, 1.554, 4.522], [3.734, 3.107, 3.613], [0.598, 3.137, 3.63], [6.184, 0.002, 1.806], [8.063, 0.003, 1.772], [8.668, 1.549, 0.9], [5.606, 1.551, 0.898], [6.184, 4.653, 4.519], [8.063, 4.622, 4.542], [8.674, 6.201, 3.608], [5.608, 6.201, 3.606], [6.192, 3.1, 1.806], [8.088, 3.098, 1.809], [8.654, 4.654, 0.903], [5.617, 4.652, 0.902], [6.18, 1.551, 4.517], [8.066, 1.581, 4.538], [8.654, 3.103, 3.613], [5.617, 3.105, 3.606], [1.237, 3.104, 7.22], [3.131, 3.101, 7.225], [3.721, 4.649, 6.318], [0.623, 4.619, 6.298], [1.237, 1.547, 9.941], [3.131, 1.547, 9.94], [3.717, 3.096, 9.026], [0.681, 3.07, 9.008], [1.228, 0.001, 7.23], [3.179, 0.001, 7.231], [3.734, 1.555, 6.325], [0.598, 1.586, 6.339], [1.243, 4.66, 9.943], [3.191, 4.656, 9.942], [3.734, 0.005, 9.032], [0.598, 0.035, 9.05], [6.184, 3.104, 7.225], [8.063, 3.105, 7.191], [8.668, 4.651, 6.319], [5.606, 4.653, 6.317], [6.184, 1.551, 9.938], [8.063, 1.52, 9.961], [8.674, 3.099, 9.027], [5.608, 3.099, 9.025], [6.192, 6.202, 7.225], [8.088, 6.2, 7.228], [8.654, 1.552, 6.322], [5.617, 1.55, 6.321], [6.18, 4.653, 9.936], [8.066, 4.683, 9.957], [8.654, 0.001, 9.032], [5.617, 0.003, 9.025], [1.226, -0.0, 12.63], [3.123, -0.0, 12.629], [3.711, 1.551, 11.734], [0.638, 1.551, 11.734], [1.226, 4.653, 15.316], [3.123, 4.653, 15.316], [3.711, -0.0, 14.42], [0.638, -0.0, 14.421], [1.226, 3.102, 18.003], [3.123, 3.102, 18.003], [3.711, 4.653, 17.107], [0.638, 4.653, 17.107], [1.226, 1.551, 20.69], [3.123, 1.551, 20.689], [3.711, 3.102, 19.794], [0.638, 3.102, 19.794], [1.226, 3.102, 12.63], [3.123, 3.102, 12.629], [3.711, 4.653, 11.734], [0.638, 4.653, 11.734], [1.226, 1.551, 15.316], [3.123, 1.551, 15.316], [3.711, 3.102, 14.42], [0.638, 3.102, 14.421], [1.226, -0.0, 18.003], [3.123, -0.0, 18.003], [3.711, 1.551, 17.107], [0.638, 1.551, 17.107], [1.226, 4.653, 20.69], [3.123, 4.653, 20.689], [3.711, -0.0, 19.794], [0.638, -0.0, 19.794], [6.196, -0.0, 12.63], [8.093, -0.0, 12.629], [8.681, 1.551, 11.734], [5.608, 1.551, 11.734], [6.196, 4.653, 15.316], [8.093, 4.653, 15.316], [8.681, -0.0, 14.42], [5.608, -0.0, 14.421], [6.196, 3.102, 18.003], [8.093, 3.102, 18.003], [8.681, 4.653, 17.107], [5.608, 4.653, 17.107], [6.196, 1.551, 20.69], [8.093, 1.551, 20.689], [8.681, 3.102, 19.794], [5.608, 3.102, 19.794], [6.196, 3.102, 12.63], [8.093, 3.102, 12.629], [8.681, 4.653, 11.734], [5.608, 4.653, 11.734], [6.196, 1.551, 15.316], [8.093, 1.551, 15.316], [8.681, 3.102, 14.42], [5.608, 3.102, 14.421], [6.196, -0.0, 18.003], [8.093, -0.0, 18.003], [8.681, 1.551, 17.107], [5.608, 1.551, 17.107], [6.196, 4.653, 20.69], [8.093, 4.653, 20.689], [8.681, -0.0, 19.794], [5.608, -0.0, 19.794]]}, "superlattice_after_relaxing": {"cell_A": [[9.94, 0.0, 0.0], [0.0, 6.204, 0.0], [0.0, 0.0, 21.585]], "symbols": ["Al", "N", "Al", "N", "Al", "N", "Al", "N", "Ga", "N", "Al", "N", "Ga", "N", "Al", "N", "Al", "N", "Al", "N", "Al", "N", "Ga", "N", "Al", "N", "Al", "N", "Al", "N", "Al", "N", "Al", "N", "Al", "N", "Al", "N", "Al", "N", "Ga", "N", "Al", "N", "Ga", "N", "Al", "N", "Al", "N", "Al", "N", "Al", "N", "Ga", "N", "Al", "N", "Al", "N", "Al", "N", "Al", "N", "Al", "N", "Al", "N", "Al", "N", "Al", "N", "Al", "N", "Al", "N", "Al", "N", "Al", "N", "Al", "N", "Al", "N", "Al", "N", "Al", "N", "Al", "N", "Al", "N", "Al", "N", "Al", "N", "Al", "N", "Al", "N", "Al", "N", "Al", "N", "Al", "N", "Al", "N", "Al", "N", "Al", "N", "Al", "N", "Al", "N", "Al", "N", "Al", "N", "Al", "N", "Al", "N", "Al", "N", "Al", "N"], "positions_A": [[1.238, -0.002, 1.79], [3.133, 6.204, 1.809], [3.722, 1.548, 0.905], [0.619, 1.515, 0.88], [1.239, 4.649, 4.518], [3.132, 4.65, 4.52], [3.72, 6.198, 3.607], [0.683, 6.168, 3.58], [1.229, 3.108, 1.796], [3.181, 3.103, 1.815], [3.722, 4.657, 0.903], [0.618, 4.692, 0.87], [1.245, 1.557, 4.514], [3.194, 1.554, 4.52], [3.736, 3.108, 3.613], [0.601, 3.14, 3.621], [6.185, -0.0, 1.806], [8.066, 0.0, 1.76], [8.669, 1.553, 0.896], [5.611, 1.552, 0.905], [6.187, 4.653, 4.519], [8.066, 4.623, 4.539], [8.676, 6.201, 3.602], [5.613, 6.2, 3.606], [6.193, 3.103, 1.808], [8.091, 3.103, 1.806], [8.668, 4.652, 0.893], [5.61, 4.653, 0.903], [6.184, 1.551, 4.515], [8.07, 1.581, 4.534], [8.657, 3.105, 3.609], [5.619, 3.105, 3.607], [1.239, 3.103, 7.217], [3.133, 3.101, 7.221], [3.722, 4.649, 6.316], [0.624, 4.619, 6.295], [1.239, 1.549, 9.945], [3.132, 1.547, 9.929], [3.721, 3.095, 9.02], [0.683, 3.069, 9.005], [1.231, -0.0, 7.231], [3.182, 0.0, 7.227], [3.736, 1.554, 6.322], [0.602, 1.585, 6.335], [1.246, 4.655, 9.951], [3.195, 4.655, 9.932], [3.737, 0.005, 9.026], [0.602, 0.033, 9.058], [6.187, 3.104, 7.221], [8.066, 3.105, 7.189], [8.671, 4.651, 6.317], [5.608, 4.653, 6.316], [6.187, 1.55, 9.933], [8.068, 1.517, 9.963], [8.676, 3.099, 9.028], [5.614, 3.099, 9.021], [6.196, 6.201, 7.222], [8.092, 6.2, 7.227], [8.658, 1.552, 6.319], [5.619, 1.55, 6.319], [6.184, 4.653, 9.932], [8.072, 4.685, 9.961], [8.657, 0.001, 9.031], [5.621, 0.002, 9.021], [1.224, 0.005, 12.64], [3.12, -0.001, 12.627], [3.709, 1.55, 11.727], [0.639, 1.553, 11.733], [1.223, 4.652, 15.319], [3.121, 4.652, 15.317], [3.708, 0.0, 14.421], [0.636, 0.003, 14.429], [1.224, 3.102, 18.005], [3.121, 3.102, 18.008], [3.709, 4.653, 17.109], [0.636, 4.652, 17.109], [1.223, 1.548, 20.685], [3.121, 1.551, 20.701], [3.708, 3.102, 19.801], [0.637, 3.102, 19.796], [1.225, 3.097, 12.642], [3.121, 3.102, 12.626], [3.723, 4.653, 11.737], [0.619, 4.651, 11.784], [1.224, 1.551, 15.324], [3.121, 1.551, 15.318], [3.709, 3.101, 14.42], [0.635, 3.099, 14.429], [1.224, 0.0, 18.001], [3.121, 0.0, 18.006], [3.709, 1.551, 17.11], [0.635, 1.552, 17.111], [1.224, 4.658, 20.681], [3.12, 4.653, 20.699], [3.708, 0.001, 19.799], [0.635, 0.001, 19.786], [6.195, 0.003, 12.629], [8.089, 0.003, 12.641], [8.679, 1.547, 11.738], [5.601, 1.55, 11.728], [6.193, 4.653, 15.317], [8.09, 4.652, 15.319], [8.678, 0.001, 14.427], [5.604, 0.0, 14.421], [6.193, 3.102, 18.007], [8.09, 3.102, 18.004], [8.678, 4.653, 17.11], [5.605, 4.653, 17.109], [6.193, 1.552, 20.696], [8.088, 1.554, 20.688], [8.678, 3.102, 19.794], [5.603, 3.102, 19.799], [6.194, 3.099, 12.628], [8.089, 3.098, 12.632], [8.668, 4.656, 11.744], [5.613, 4.653, 11.734], [6.193, 1.551, 15.318], [8.089, 1.551, 15.321], [8.677, 3.101, 14.423], [5.605, 3.101, 14.42], [6.192, -0.0, 18.007], [8.089, -0.0, 18.004], [8.678, 1.551, 17.11], [5.605, 1.551, 17.11], [6.193, 4.653, 20.694], [8.087, 4.651, 20.686], [8.677, 0.0, 19.795], [5.604, 0.001, 19.799]]}, "run_times": ["r²SCAN+rVV10 relaxation of a strained layer in VASP, 2 runs (4 to 32 atoms): 80 to 711 s each on 16 vCPUs (AMD EPYC, Intel Xeon).", "r²SCAN and HSE06 levels of a strained layer in VASP, 2 runs (4 to 32 atoms): 66 to 1,085 s each on 16 vCPUs (AMD EPYC, Intel Xeon).", "r²SCAN levels of a strained layer, without and with spin–orbit coupling, in VASP, 2 runs (4 to 32 atoms): 36 to 457 s each on 16 vCPUs (AMD EPYC).", "r²SCAN relaxation of the superlattice in VASP (128 atoms): 631 s on 60 vCPUs (AMD EPYC)."]}